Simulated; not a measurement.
{"film": "amorphous In–Ga–Zn oxide (In:Ga:Zn = 1:4:1)", "defect": "an oxygen vacancy", "method": "Plane-wave PAW DFT in VASP 6.6.1, with the potentials In_d, Ga_d_GW, Zn, O and H, at 450 eV, in a periodic amorphous cell of about 72 metal atoms, made self-consistent at the one k-point (¼, ¼, ¼). Each run begins with a rough one in PBEsol, which in a charged cell gives a BRMIX warning, as it starts from neutral atoms. Every run is a single point at a structure that r²SCAN relaxed in our DFT code, in a cell that a learned potential had quenched. A defect's structure is a minimum from a search about one site. It needn't be the lowest there, nor its charge the stable one. The cell has one defect for about 100 O, and a uniform background cancels any charge. Its O are matched to the perfect film's by the least movement, which also names any vacant site, and a distance from the defect is from the nearest of that site and its H. r²SCAN and LAK are meta-GGAs, and HSE06 is a screened hybrid. A quadrupole coupling, as NMR sees it, is C_Q = eQV_zz/h, where V_zz is the largest principal value in size of the electric field gradient at the nucleus, with the atoms at rest and no spin. η is that tensor's asymmetry, from 0 to 1, and near 1 the sign of C_Q means little. Q is 2.85783 for ²H, −25.58 for ¹⁷O, 772 for ¹¹⁵In, 107 for ⁷¹Ga and 122 for ⁶⁷Zn, in mb (Pyykkö, Mol. Phys. 116, 1328, 2018), the last good to 8%. The cores are frozen, so their polarisation is left out. The atoms described are any H, any hydroxyl's O, the nearest metal to any H on metal and, where electrons are trapped, the nearby metal or pair of metals whose spheres gain most s electrons in r²SCAN. Beside an H, those must also match the metals that hold the electrons in our DFT code. If that leaves no O or no metal, the most changed one is added, which is that within 4 Å whose 1s level the defect moves most, up or down. In, Ga and Zn count as bonded to O within 2.65, 2.35 and 2.5 Å, and to H within 2.45, 2.2 and 2.25, and H to O within 1.3.", "film's_making": "The film is modelled by 8 cubic, periodic and stoichiometric cells of 174 atoms, with no surface and no hydrogen of their own. A learned potential cooled each from a melt, at 10 K/ps from 1,900 to 700 K, at no pressure. r²SCAN relaxed the cells to zero pressure, though a cube keeps a shear stress of about 1 GPa, and aged them: it put a vacancy (neutral, and +2) or a proton at each O, or a hydride beside each metal atom, relaxed, undid that and relaxed again, and kept any form that was over 0.04 eV lower with no O–O or metal–metal bond. A wider search can still find lower ones. A sputtered or ALD film isn't made so, and its structure may differ.", "known_errors": "Against PySCF's r²SCAN with all electrons in 11 small molecules, the gradients at In, Ga and Zn were on average 10 to 12% too small with the usual potentials, and 2 to 4% with semicore ones, which free the next s and p shells. With either they were about 4% too small at O, and 3% too large at H. In four cells of amorphous InGaZnO₄, semicore potentials raised In's by 10%, Ga's by 9% and Zn's by 4%. No value here is corrected for that. In five defects' cells with the usual potentials, a cutoff of 600 eV or four k-points moved an element's in r²SCAN by under 1% on average. No larger cell was tried, and no second code has repeated a film.", "lab_check": "Against seven measured couplings of Zn, Ga and O in crystalline oxides and hydroxides, r²SCAN's median miss was 20%, which misses our bar of 15%, LAK's 20% and HSE06's 18%. r²SCAN's were 20 to 26% too small at three Ga, 43% at the one Zn, and up to 17% too large at three O. With semicore potentials, which we tried afterwards, its median miss was 18%. We found none at In or H, or in a film.", "series": "Quadrupole couplings: oxygen vacancies in amorphous In–Ga–Zn oxide (In:Ga:Zn = 1:4:1)", "cell": {"name": "cell 3, site 107", "atoms_with_no_defect": "In12 Ga48 Zn12 O102", "side_Å": 12.95, "film's_density_g/cm³": 5.53}, "charge": "0", "metals_about_the_vacant_site_in_the_perfect_film": "Ga3", "atoms_within_4_Å_of_the_defect_or_described_below,_by_their_numbers_in_this_cell,_xyz_in_Å": "the vacant site: 0.00 0.00 0.00; Ga 40: -1.41 -0.13 -0.14; Ga 55: 0.49 -0.05 1.64; Ga 23: 1.51 0.21 -1.89; O 112: 2.43 -0.57 -0.50; O 170: -2.26 1.57 0.21; O 74: 0.74 1.82 -2.02; O 129: -2.29 -1.34 0.99; O 89: -2.18 -0.57 -1.81; O 103: 0.27 -1.80 2.33; O 78: -0.55 1.08 2.78; O 135: 2.19 0.18 2.31; O 171: 0.81 -1.02 -3.04; O 108: 0.99 -3.13 -1.05; Ga 45: 2.47 -2.42 -0.30; O 91: 0.34 3.46 0.36; In 11: -0.70 3.16 -1.53; Ga 37: -1.42 -2.52 2.14; In 4: -1.99 2.45 2.19; In 8: -1.20 -1.59 -3.32; Ga 50: 3.90 0.49 0.03; O 125: 3.30 2.20 -0.25", "nuclei": [{"nucleus": "¹⁷O of atom 112", "is": "the most changed O within 4 Å", "neighbours_(and_how_many_O_each_metal_has)": "Ga at 1.84 Å (4 O), Ga at 1.87 Å (4 O), Ga at 1.88 Å (4 O)", "from_the_defect_Å": 2.55, "in_the_perfect_film": "Ga at 1.84 Å (4 O), Ga at 1.85 Å (4 O), Ga at 1.87 Å (4 O)", "moved_from_there_Å": 0.11, "in_the_perfect_film_in_r²SCAN": {"C_Q_MHz": 6.07, "η": 0.13}, "C_Q_MHz": {"r²SCAN": 5.53, "LAK": 5.28, "HSE06": 5.71}, "η": {"r²SCAN": 0.28, "LAK": 0.3, "HSE06": 0.28}}, {"nucleus": "⁷¹Ga of atom 40", "is": "a metal with a share of the trapped electrons", "neighbours": "O at 1.88, 1.89 and 1.93 Å; nearest metal Ga at 2.60 Å", "from_the_defect_Å": 1.42, "in_the_perfect_film": "O at 1.81, 1.82, 1.86 and 1.87 Å; nearest metal Ga at 3.11 Å", "moved_from_there_Å": 0.44, "s_electrons_gained_in_r²SCAN": 0.08, "in_the_perfect_film_in_r²SCAN": {"C_Q_MHz": 11.0, "η": 1.0}, "C_Q_MHz": {"r²SCAN": -14.3, "LAK": -15.8, "HSE06": -15.4}, "η": {"r²SCAN": 0.9, "LAK": 0.8, "HSE06": 0.84}}, {"nucleus": "⁷¹Ga of atom 55", "is": "a metal with a share of the trapped electrons", "neighbours": "O at 1.85, 1.89 and 1.91 Å; nearest metal Ga at 2.60 Å", "from_the_defect_Å": 1.71, "in_the_perfect_film": "O at 1.80, 1.85, 1.85 and 1.88 Å; nearest metal Ga at 3.17 Å", "moved_from_there_Å": 0.18, "s_electrons_gained_in_r²SCAN": 0.08, "in_the_perfect_film_in_r²SCAN": {"C_Q_MHz": -12.8, "η": 0.72}, "C_Q_MHz": {"r²SCAN": -20.5, "LAK": -21.6, "HSE06": -21.6}, "η": {"r²SCAN": 0.35, "LAK": 0.32, "HSE06": 0.34}}], "other_atoms_within_4_Å": {"columns": "the atom (and its neighbours), its distance from the defect in Å, C_Q in MHz in the perfect film in r²SCAN, the same here in r²SCAN, LAK and HSE06, and η here in r²SCAN", "rows": ["Ga 23 (4 O) 2.43 25.7 26.3 26.5 27.1 0.47", "O 170 (InGa2) 2.76 4.56 3.53 3.24 3.73 0.59", "O 74 (InGaZn) 2.82 5.25 5.54 5.09 5.76 0.85", "O 129 (InGa2) 2.83 4.70 4.46 4.16 4.63 0.32", "O 89 (In2Ga) 2.89 5.42 5.71 5.24 6.00 0.49", "O 103 (Ga3) 2.96 5.24 4.98 4.57 5.22 0.28", "O 78 (InGa2) 3.03 5.58 5.30 4.88 5.55 0.51", "O 135 (Ga2Zn) 3.19 -4.88 -5.05 -4.82 -5.21 0.85", "O 171 (InGa2) 3.31 5.87 5.43 5.07 5.63 0.15", "O 108 (InGaZn) 3.45 5.46 5.44 5.13 5.62 0.42", "Ga 45 (4 O) 3.47 -9.8 -11.6 -11.6 -12.2 0.67", "O 91 (InGa2) 3.49 3.78 3.98 3.68 4.19 0.73", "In 11 (5 O) 3.58 283 286 283 300 0.45", "Ga 37 (4 O) 3.60 -19.7 -17.9 -17.9 -18.5 0.35", "In 4 (5 O) 3.84 -286 -280 -277 -294 0.46", "In 8 (5 O) 3.87 96 123 122 128 0.07", "Ga 50 (4 O) 3.93 13.2 -16.9 -17.0 -17.7 0.74", "O 125 (Ga2Zn) 3.97 5.93 5.55 5.22 5.71 0.64"]}, "run_times": ["r²SCAN ground state, with core levels and field gradients, in VASP, 2 runs (173 to 174 atoms): 534 to 761 s each on 16 vCPUs (AMD EPYC, Intel Xeon).", "LAK ground state, with core levels and field gradients, in VASP (173 atoms): 874 s on 16 vCPUs (AMD EPYC).", "HSE06 ground state, with core levels and field gradients, in VASP (173 atoms): 3,020 s on 16 vCPUs (AMD EPYC)."]}